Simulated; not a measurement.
{"formula": "Cu2CdSnSe2S2", "space_group": "Fmm2", "property": "Mössbauer parameters", "of": {"nucleus": "119Sn"}, "method": {"name": "r²SCAN", "program": "dft", "known_error": "In our tests its isomer shifts missed 27 measured ones by 0.12 mm/s on average, and its splittings were typically a quarter off, and too large for tin(II)."}, "notes": ["The parameters are for atoms at rest. Velocities are for the γ ray of 23.87 keV. The splitting has the sign of eQVzz, for the excited level's tabulated quadrupole moment Q of −132 mb (Stone, IAEA, INDC(NDS)-0833, 2021).", "The isomer shift is against CaSnO₃ or SnO₂, from the density at the nucleus by a straight line that is fitted to the measured shifts of 27 sites. How well it ranks similar crystals hasn't been tested.", "Spin–orbit coupling is left out, which can move the gradients at and beside Sn. In our tests it moved some heavy elements' by next to nothing, and Bi's in Bi₂Se₃ by over half.", "The remaining notes are on the crystal's structure and ground state.", "The ground state's two gaps alone don't show whether spin–orbit coupling has inverted the bands.", "r²SCAN puts Cu's and Ag's filled d levels too high, so such a compound's gap is typically 0.6 to 1.1 eV too narrow, and can close."], "values": {"sites": {"Sn": {"isomer_shift_mm_per_s": 1.77, "quadrupole_splitting_mm_per_s": -0.17, "Vzz_1e21_V_per_m2": 2.07, "asymmetry": 0.19, "Vzz_axis": "along b"}}}, "structure": {"cell": {"a": 8.08, "b": 8.071, "c": 11.194}, "sites": [["Cu", "8b", 0.25, 0.25, 0], ["Cd", "4a", 0, 0, 0.2282], ["Sn", "4a", 0, 0, 0.7345], ["Se", "8d", 0.2464, 0, 0.8776], ["S", "8c", 0, 0.2393, 0.5976]], "relaxed_in": "r²SCAN", "starting_structure": "a calculated one from the Open Quantum Materials Database"}, "ground_state": {"method": "r²SCAN", "program": "dft", "energy_above_hull_meV_per_atom": 20, "magnetic_order": "none"}, "notes_on_the_results": {"notes": ["By Löwdin's projections, Sn's valence shell holds 1.30 s and 2.00 p electrons, of which the p orbital along the axis of Vzz holds 0.65 electrons, and the two across it 0.67 each on average. These counts move charge from anions to cations, so they compare only between sites with like neighbours, and to about 0.03 electron. In our tests an imbalance of under 0.2 electron followed the gradient poorly. In a few test crystals an s electron was worth about +3.6 mm/s of shift, and a p electron −0.4."]}, "run_times": {"this_property": ["r²SCAN single point with electric field gradients (8 atoms, 200 k-points): 18 s on 4 vCPUs (AMD EPYC).", "r²SCAN single point (8 atoms, 200 k-points): 24 s on 4 vCPUs (AMD EPYC).", "Together these used 2.8 vCPU-minutes."]}}